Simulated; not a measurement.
{"formula": "Ba3Sr3As4P2", "space_group": "P-62m", "property": "relaxed structure and formation energy", "method": {"name": "r²SCAN+rVV10", "program": "dft"}, "notes": ["A learned potential took the relaxation's first steps, and DFT finished it. No distortion of lower symmetry was looked for, except any that an order of spins or orbitals brings, so the crystal may be unstable against one.", "The hull is built from a list of measured and predicted phases of these elements, in the same method. Most of those were relaxed by a learned potential and then loosely by DFT, which in a few left the potential's cell as it was.", "Our list of phases has no other structure of this formula, so none was compared."], "caution": "Some of these results are doubtful; see the notes after them.", "values": {"formation_energy_eV_per_atom": -1.256, "energy_above_hull_meV_per_atom": 39, "cohesive_energy_eV_per_atom": 3.91, "band_gap_eV": 0.35, "gap_is_direct": false, "least_direct_gap_eV": 0.74, "density_g_per_cm3": 4.44, "volume_Å3_per_atom": 32.29, "magnetic_order": "none", "dimensions_of_bonding": 3, "is_polar": false, "nearest_neighbours_Å": {"P–P": 2.23, "As–As": 2.61, "Sr–P": 3.16, "Ba–As": 3.24}, "neighbours": {"Ba": "4 As at 3.24 Å and 2 P at 3.24 Å", "Sr": "2 P at 3.16 Å and 4 As at 3.30 Å", "As": "1 As at 2.61 Å, 3 Ba at 3.24 Å and 3 Sr at 3.30 Å", "P": "1 P at 2.23 Å, 3 Sr at 3.16 Å and 3 Ba at 3.24 Å"}, "lowest_mixture_of_other_formulas": [{"formula": "Ba2Sr3As4", "space_group": "P2_1/c", "share_of_atoms": 0.45, "formation_energy_eV_per_atom": -1.375, "structure_is_by_analogy": true}, {"formula": "Ba3P4", "space_group": "Fdd2", "share_of_atoms": 0.292, "formation_energy_eV_per_atom": -1.186, "structure_is_from": "the Materials Project"}, {"formula": "SrAs", "space_group": "P-62m", "share_of_atoms": 0.2, "formation_energy_eV_per_atom": -1.297, "structure_is_from": "the Materials Project"}, {"formula": "Ba3As4", "space_group": "Fdd2", "share_of_atoms": 0.058, "formation_energy_eV_per_atom": -1.213, "structure_is_by_analogy": true}], "energy_above_that_mixture_meV_per_atom": 39}, "structure": {"cell": {"a": 8.448, "c": 6.269}, "sites": [["Ba", "3f", 0.3005, 0, 0], ["Sr", "3g", 0.6506, 0, 0.5], ["As", "4h", "1/3", "2/3", 0.2084], ["P", "2e", 0, 0, 0.3221]], "relaxed_in": "r²SCAN+rVV10", "before_relaxation": {"source": "a calculated one from the Open Quantum Materials Database", "space_group": "P-62m", "cell": {"a": 8.529, "c": 6.3}, "sites": [["Ba", "3f", 0.3013, 0, 0], ["Sr", "3g", 0.6527, 0, 0.5], ["As", "4h", "1/3", "2/3", 0.21], ["P", "2e", 0, 0, 0.3218]]}}, "notes_on_the_results": {"notes": ["With a gap as narrow as this crystal's, r²SCAN+rVV10 can put the wrong valley lowest, as it does in Ge.", "Through its 4 As and 2 P, Ba shares edges with 6 Ba and 6 Sr, and corners with 6 Sr. Through its 4 As and 2 P, Sr shares edges with 6 Ba and 6 Sr, and corners with 6 Ba.", "The formation energy is relative to bcc Ba, fcc Sr (ferromagnetic in r²SCAN+rVV10, unlike the real metal; the moments lower that metal by about 8 meV per Sr atom), grey As and black P (measured enthalpies usually start from red P or else from white P, which lies higher).", "No moments survive from a start with parallel spins.", "The band gap is indirect, from Γ to A. The least direct gap lies at A.", "In r²SCAN+rVV10, a gap as narrow as this crystal's is often half the real one, or less."], "on_the_method": {"known_error": "On compounds with a large volume per atom in our tests, it missed measured formation enthalpies by 0.06 eV per atom and volumes by 1.7% on average. Its competing phases and elements may have used any of our builds. Put on one zero, their energies agreed within 0.13 meV per atom in nine of ten, but about one magnetic run in fifty ended in another state."}}, "run_times": {"relaxation_and_ground_state": ["The learned potential PET-MAD, first guess at the structure, which DFT may not use (12 atoms): 15 s on 4 vCPUs (AMD EPYC).", "r²SCAN+rVV10 single point, 2 runs (12 atoms): 18 s (150 k-points) and 20 s (36 k-points, spin-polarised) on 4 vCPUs (AMD EPYC).", "r²SCAN+rVV10 relaxation (12 atoms, 80 k-points, 6 steps): 13 s on 16 vCPUs (AMD EPYC).", "r²SCAN+rVV10 single point with band energies (12 atoms, 80 k-points, bands at 64 k-points): 17 s on 16 vCPUs (AMD EPYC).", "r²SCAN+rVV10 single point with band energies (12 atoms, 80 k-points, bands at 12 k-points): 18 s on 4 vCPUs (AMD EPYC).", "Together these used 13 vCPU-minutes."]}}